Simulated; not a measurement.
{"formula": "Ca2ZrSnO6", "space_group": "R3", "property": "electronic permittivity and Born charges", "method": {"name": "HSE06 perturbation theory, with the ions held, on the structure from r²SCAN", "program": "dft", "known_error": "In our tests of HSE06 on 19 crystals without moments, the electronic permittivity was typically 2% from the measured one, and at worst 35% too low."}, "notes": ["The indices and the reflectance, at normal incidence, hold well below the gap and above the vibrations, and the polarisability is by Clausius and Mossotti's relation. A single permittivity is a mean over directions, and the single index and the reflectance follow from the mean electronic permittivity. The principal indices are listed lowest first, and the birefringence is their spread.", "Tensors have x along a and y in the plane of a and b, and a Born tensor is that of the atom at its site's listed position, with a row for each direction of the field. An element's sites are numbered in the structure's order.", "The structure's stability wasn't tested in HSE06.", "The values leave out spin–orbit coupling.", "The remaining notes are on the crystal's structure and ground state.", "The gap in r²SCAN is typically 20 to 30% too narrow, by our tests."], "structure": {"cell": {"a": 5.631, "c": 14.148}, "sites": [["Ca", "3a", 0, 0, 0], ["Ca", "3a", 0, 0, 0.4991], ["Zr", "3a", 0, 0, 0.2274], ["Sn", "3a", 0, 0, 0.7259], ["O", "9b", 0.0771, 0.344, 0.799], ["O", "9b", 0.0805, 0.732, 0.3002]], "relaxed_in": "r²SCAN", "starting_structure": "a calculated one from the Alexandria database"}, "values": {"electronic_permittivity": 3.76, "refractive_index": 1.94, "principal_refractive_indices": [1.923, 1.948, 1.948], "birefringence": 0.026, "reflectance_below_the_gap": 0.102, "electronic_polarisability_Å3_per_formula_unit": 14.8, "electronic_permittivity_tensor": [[3.8, 0, 0], [0, 3.8, 0], [0, 0, 3.7]], "born_charges_e": [{"site": "Ca1", "mean": 2.4, "tensor": [[2.44, -0.09, 0], [0.09, 2.44, 0], [0, 0, 2.33]]}, {"site": "Ca2", "mean": 2.39, "tensor": [[2.48, 0.03, 0], [-0.03, 2.48, 0], [0, 0, 2.19]]}, {"site": "Zr", "mean": 5.3, "tensor": [[5.37, -0.45, 0], [0.45, 5.37, 0], [0, 0, 5.17]]}, {"site": "Sn", "mean": 4.52, "tensor": [[4.51, 0.43, 0], [-0.43, 4.51, 0], [0, 0, 4.52]]}, {"site": "O1", "mean": -2.41, "tensor": [[-1.97, -0.12, 0.04], [-0.16, -2.87, -0.84], [0, -0.84, -2.4]]}, {"site": "O2", "mean": -2.46, "tensor": [[-2.67, 0.6, -0.65], [0.58, -2.36, 0.6], [-0.69, 0.71, -2.34]]}]}, "ground_state": {"method": "r²SCAN", "program": "dft", "energy_above_hull_meV_per_atom": 21, "magnetic_order": "none"}, "notes_on_the_results": {"notes": ["The remaining notes are on the crystal's structure and ground state.", "The crystal lies 21 meV per atom above another structure of this formula, one from our own calculations in space group P2_1/c."]}, "run_times": {"this_property": ["HSE06 single point (10 atoms, 25 k-points): 9 s on 16 vCPUs (AMD EPYC).", "HSE06 DFPT permittivity and Born charges with their ground state (10 atoms, 25 k-points, further k-points of its own for the field's response): 23 s on 16 vCPUs (AMD EPYC).", "Together these used 8.5 vCPU-minutes."]}}